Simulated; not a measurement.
{"formula": "KSb2", "space_group": "C2/m", "property": "Seebeck coefficient against doping and temperature", "of": {"carriers": "holes"}, "method": {"name": "Boltzmann equation at a constant relaxation time, on r²SCAN's bands with spin–orbit coupling and without rVV10", "program": "The DFT code and BoltzTraP2 26.3.1", "known_error": "In our tests on 18 doped crystals with gaps under 1 eV in r²SCAN, it missed 76 measured coefficients by 24 μV/K in the median, and nine in ten by under 100."}, "notes": ["BoltzTraP2 interpolated the bands from 530 k-points that symmetry leaves distinct, and misses further points near the edges by about 2 meV.", "The undoped values hang on the gap, and the coefficient above all on the assumption that electrons and holes have the same relaxation time. At 300 K they hold only for a perfect crystal, since a real one's defects can outnumber so few carriers.", "Each mass is that of one parabolic band with as many holes and the same conductivity or Seebeck coefficient. Those are of the holes alone, and count the undoped crystal's own among them.", "The values without an axis are for grains of all orientations side by side. In so low a symmetry the axes are the conductivity's principal ones, which are found anew at each doping and temperature.", "While one sign of carrier conducts, the coefficient depends on how the relaxation time changes with energy, and not on its length. The second set of values has scattering in proportion to the density of states, which in doped crystals missed measurements by more, nearly always falling short, and sometimes had the wrong sign.", "The highest power factor is sought among the dopings of 10¹⁷ to 10²¹ per cm³ that give the coefficient the carriers' own sign, and leave the Fermi level within 0.5 eV of the gap.", "Doping only moves the Fermi level in the static crystal's bands, which is crude at 10²¹ per cm³. Phonon drag and polarons are left out, and whether the crystal can be so doped or so heated isn't calculated."], "caution": "Some of these results are doubtful; see the notes after them.", "structure": {"cell": {"a": 14.058, "b": 4.257, "c": 7.056, "beta": 95}, "sites": [["K", "4i", 0.1325, 0, 0.1277], ["Sb", "4i", 0.1864, 0, 0.6307], ["Sb", "4i", 0.4471, 0, 0.3163]], "relaxed_in": "r²SCAN+rVV10", "starting_structure": "a calculated one from the Materials Project"}, "values": {"net_doping_per_cm3": [1e+18, 1e+19, 1e+20, 1e+21], "seebeck_coefficient_microvolt_per_K": {"300 K": [606, 408, 214, 45], "600 K": [70, 448, 273, 80], "900 K": [-114, 94, 291, 104]}, "seebeck_coefficient_with_scattering_by_density_of_states_microvolt_per_K": {"300 K": [568, 373, 191, 37], "600 K": [-383, 186, 255, 71], "900 K": [-251, -242, 186, 95]}, "seebeck_coefficient_by_axis_microvolt_per_K": {"best conducting": {"300 K": [601, 404, 212, 50], "600 K": [-33, 442, 277, 91], "900 K": [-179, 16, 295, 117]}, "second": {"300 K": [603, 405, 210, 39], "600 K": [222, 451, 265, 68], "900 K": [32, 226, 286, 90]}, "third": {"300 K": [630, 431, 233, 39], "600 K": [370, 466, 275, 63], "900 K": [123, 287, 288, 79]}}, "conductivity_over_relaxation_time_1e18_per_ohm_m_s": {"300 K": [0.046, 0.45, 4.4, 38], "600 K": [0.12, 0.42, 4.1, 35], "900 K": [0.92, 0.86, 3.7, 32]}, "conductivity_over_relaxation_time_by_axis_1e18_per_ohm_m_s": {"best conducting": {"300 K": [0.076, 0.75, 7.3, 62], "600 K": [0.23, 0.7, 6.7, 60], "900 K": [2.0, 1.7, 6.3, 56]}, "second": {"300 K": [0.041, 0.41, 4.0, 31], "600 K": [0.078, 0.36, 3.4, 27], "900 K": [0.5, 0.57, 3.0, 24]}, "third": {"300 K": [0.02, 0.2, 2.1, 21], "600 K": [0.039, 0.21, 2.1, 18], "900 K": [0.25, 0.31, 1.8, 15]}}, "undoped_seebeck_coefficient_microvolt_per_K": {"300 K": -375, "600 K": -193, "900 K": -134}, "undoped_seebeck_coefficient_with_scattering_by_density_of_states_microvolt_per_K": {"300 K": -748, "600 K": -374, "900 K": -249}, "undoped_seebeck_coefficient_by_axis_microvolt_per_K": {"best conducting": {"300 K": -477, "600 K": -266, "900 K": -196}, "second": {"300 K": -217, "600 K": -61, "900 K": 8}, "third": {"300 K": 123, "600 K": 127, "900 K": 98}}, "undoped_conductivity_over_relaxation_time_1e18_per_ohm_m_s": {"300 K": 0.00066, "600 K": 0.13, "900 K": 0.94}, "undoped_conductivity_over_relaxation_time_by_axis_1e18_per_ohm_m_s": {"best conducting": {"300 K": 0.0014, "600 K": 0.29, "900 K": 2.1}, "second": {"300 K": 0.00042, "600 K": 0.079, "900 K": 0.51}, "third": {"300 K": 0.00015, "600 K": 0.033, "900 K": 0.24}}, "undoped_carriers_of_each_sign_per_cm3": {"300 K": 3300000000000000.0, "600 K": 7.8e+17, "900 K": 7e+18}, "fermi_level_below_the_valence_band_top_eV": {"300 K": [-0.12, -0.06, 0.01, 0.15], "600 K": [-0.27, -0.17, -0.05, 0.14], "900 K": [-0.32, -0.27, -0.11, 0.13]}, "conductivity_mass_in_electron_masses": {"300 K": [0.62, 0.62, 0.63, 0.74], "600 K": [0.69, 0.69, 0.7, 0.81], "900 K": [0.76, 0.76, 0.77, 0.89]}, "seebeck_mass_in_electron_masses": {"300 K": [2.4, 2.4, 2.3, 1.5], "600 K": [2.0, 2.0, 1.9, 1.4], "900 K": [1.6, 1.6, 1.6, 1.3]}, "highest_power_factor_over_relaxation_time_1e10_W_per_m_K2_s": {"300 K": 22, "600 K": 38, "900 K": 47}, "doping_at_that_power_factor_per_cm3": {"300 K": 2e+20, "600 K": 3e+20, "900 K": 4e+20}, "seebeck_coefficient_at_that_power_factor_microvolt_per_K": {"300 K": 165, "600 K": 178, "900 K": 183}, "gap_of_these_bands_eV": 0.45}, "ground_state": {"method": "r²SCAN+rVV10", "program": "dft", "energy_above_hull_meV_per_atom": 0, "magnetic_order": "none"}, "notes_on_the_results": {"notes": ["The undoped crystal's own electrons and holes change the coefficient by 10 μV/K or more up to 10¹⁹ per cm³ at 600 K and up to 10²⁰ at 900 K, and the second set's often at heavier doping and lower temperature too. Those values, of which some even have their sign reversed, hang on the gap, and on giving electrons and holes the same relaxation time. r²SCAN usually makes a gap too narrow. HSE06 gives these bands a gap of 0.64 eV.", "The bands have a gap of 0.45 eV, against a gap of 0.50 eV without spin–orbit coupling.", "Within 0.3 eV of their top, the valence bands have maxima at a point near k = (0.42, 0.1, 0.42) (4 valleys). Here k is in the reciprocal axes of the conventional cell. Valleys with a barrier of under 15 meV between them count as one.", "The remaining notes are on the crystal's structure and ground state.", "Only estimates put some other structures of this formula higher, so one may still be lower. They rest partly on a stored DFT result in the DFT code's r²SCAN, shifted by a fit to the scale of the DFT code's r²SCAN+rVV10, and partly on a structure that a learned potential relaxed, and DFT didn't.", "In r²SCAN+rVV10, a gap as narrow as this crystal's is often half the real one, or less."]}, "run_times": {"this_property": ["r²SCAN single point, 2 runs (6 atoms): 7 s (48 k-points) and 11 s (200 k-points) on 4 vCPUs (AMD EPYC).", "r²SCAN single point with band energies (6 atoms, 120 k-points, bands at 169 k-points): 9 s on 16 vCPUs (AMD EPYC).", "r²SCAN single point with band energies (6 atoms, 120 k-points, bands at 55 k-points): 12 s on 4 vCPUs (AMD EPYC).", "r²SCAN+SOC single point with band energies, 4 runs (6 atoms, 80 k-points): from 14 s (bands at 58 k-points) to 29 s (bands at 270 k-points) on 16 vCPUs (AMD EPYC), summing to 84 s.", "BoltzTraP2, band interpolation and Boltzmann transport (6 atoms, 5 bands, 530 irreducible k-points): 32 s on 4 vCPUs (AMD EPYC).", "BoltzTraP2, band interpolation and search for valleys (6 atoms, 5 bands, 530 irreducible k-points): 26 s on 4 vCPUs (AMD EPYC).", "Together these used 31 vCPU-minutes."]}}